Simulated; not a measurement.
{"formula": "ZrVGa2", "space_group": "Pnma", "property": "electric field gradients and quadrupole couplings", "method": {"name": "r²SCAN", "program": "dft", "known_error": "In our tests on 74 crystals, none a known magnet or with a U, 83 quadrupole couplings lay typically 10% from the measured ones, but small ones can be far off, and in four salts with nearly degenerate d orbitals Fe's Mössbauer splittings were mostly 1.6 to 3 times too large."}, "notes": ["The gradients are for atoms at rest. Vzz is the tensor's principal value of largest size. A coupling is the size of eQVzz/h, for the isotope's tabulated quadrupole moment Q (Stone, IAEA, INDC(NDS)-0833, 2021). A site's number counts its element's sites in the structure's order.", "The gradients are those of the magnetic state, whose order, uneven filling of the orbitals or slight distortion can give a site a gradient or an asymmetry that the structure's symmetry forbids. Where it makes a site's atoms differ, the largest is given. An NQR line leaves out the hyperfine field of that order, which would split it."], "caution": "Some of these results are doubtful; see the notes after them.", "values": {"sites": {"Zr": {"Vzz_1e21_V_per_m2": 5.4, "asymmetry": 0.61, "isotope": "91Zr", "quadrupole_coupling_size_MHz": 23.0, "highest_NQR_line_MHz": 6.49}, "V": {"Vzz_1e21_V_per_m2": -2.38, "asymmetry": 0.65, "isotope": "51V", "quadrupole_coupling_size_MHz": 2.99, "highest_NQR_line_MHz": 0.613}, "Ga1": {"Vzz_1e21_V_per_m2": -4.31, "asymmetry": 0.57, "Vzz_axis": "towards a neighbouring V", "isotope": "69Ga", "quadrupole_coupling_size_MHz": 17.8, "highest_NQR_line_MHz": 9.39}, "Ga2": {"Vzz_1e21_V_per_m2": -3.91, "asymmetry": 0.88, "isotope": "69Ga", "quadrupole_coupling_size_MHz": 16.2, "highest_NQR_line_MHz": 9.08}}}, "structure": {"cell": {"a": 7.092, "b": 3.722, "c": 10.192}, "sites": [["Zr", "4c", 0.2271, 0.25, 0.1953], ["V", "4c", 0.4517, 0.25, 0.9102], ["Ga", "4c", 0.0715, 0.25, 0.8403], ["Ga", "4c", 0.2883, 0.25, 0.4814]], "relaxed_in": "r²SCAN", "starting_structure": "a calculated one from the Alexandria database"}, "ground_state": {"method": "r²SCAN", "program": "dft", "energy_above_hull_meV_per_atom": 89, "magnetic_order": "antiferromagnetic"}, "notes_on_the_results": {"notes": ["By Löwdin's projections, Ga1's p orbital along the axis of Vzz holds 0.90 electrons, and the two across it 0.80 each on average; Ga2's p orbital along the axis of Vzz holds 0.87 electrons, and the two across it 0.79 each on average. These counts move charge from anions to cations, so they compare only between sites with like neighbours, and to about 0.03 electron. In our tests an imbalance of under 0.2 electron followed the gradient poorly.", "At Zr and V, a coarser mesh of k-points may change the gradient by up to a quarter, or by 0.04 × 10²¹ V/m² where it is small.", "Where the asymmetry is near 1, Vzz's sign and axis say little.", "The remaining notes are on the crystal's structure and ground state.", "Only some starts reach its moments, and DFT often gives such a metal moments that the real one lacks, so this one's may not be real."]}, "run_times": {"this_property": ["r²SCAN single point with electric field gradients, 2 runs (32 atoms, spin-polarised): 1.9 min (108 k-points) and 2.7 min (192 k-points) on 16 vCPUs (Intel Xeon).", "r²SCAN single point (32 atoms, 168 k-points, spin-polarised): 96 s on 16 vCPUs (AMD EPYC).", "Together these used 99 vCPU-minutes."]}}